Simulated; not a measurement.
{"series": "Exchange of hydroxide, oxide or water for Cl⁻, and a proton, to give Ta(V) with n × chloride, at a net charge of −1", "what_changes": "the number of ligands, n", "about": "These values are gathered from the members' own records, and the series may have further members that aren't given here. A pair of members is compared in the methods that have both. The methods disagree on it if two put it in opposite orders, each by more than any stated margin, and it's otherwise too close to tell if one is within that margin. Signs are counted likewise. A percentage is null where the mean size is within the margin. Agreement between methods doesn't show that they're right.", "quantities": [{"quantity": "log₁₀ K of exchange, with 12 outer waters", "methods_and_checks": ["Single points in def2-TZVPD and SMD water, with any CCSD(T) in a local approximation (DLPNO) and near its basis limit, on B3LYP-D4's structures and vibrations of the lowest forms that a learned potential proposed, at 25 °C. Any CCSD(T) has ωB97M-V's outer waters. All methods share their arrangements, which scatter by about 6 kJ/mol a solute, so small differences between members may be chance. We found too few measured constants of this sort to check it. As a rough guide, this is the check of our binding constants. Against 553 binding constants that were measured, or follow from measured constants, ωB97M-V's values with 12 outer waters were 2.5 powers of ten off on average (50% of their mean size), with a mean error of +1.8.", "The local approximation can err more for a metal's oxo ions than for other species. On seven such reactions it was within 0.04 eV of canonical CCSD(T) for four, and off by 1.0, 2.2 and 2.3 powers of ten for the rest, the last being for HMnO₄'s pKa with no outer waters, which it puts at −2.0 against the canonical −4.3 (about 50% off)."], "members": [{"member": "n = 1", "note": "[TaO(OH)₄(H₂O)]⁻ + Cl⁻ + H⁺ ⇌ [TaOCl(OH)₃(H₂O)]⁻ + H₂O.", "ωB97M-V": 3.7, "PBE0-D3(BJ)": 3.8, "r²SCAN-D4": 2.9, "CCSD(T)": 5.3}, {"member": "n = 2", "note": "[TaOCl(OH)₃(H₂O)]⁻ + Cl⁻ + H⁺ ⇌ [TaCl₂(OH)₄]⁻ + H₂O.", "ωB97M-V": -1.9, "PBE0-D3(BJ)": -2.5, "r²SCAN-D4": -3.4, "CCSD(T)": -3.8}], "agreement": {"margin": 0.5, "all methods": {"on_each_member's_sign": {"agree": 2, "disagree": 0}, "on_each_pair's_order": {"agree": 1, "disagree": 0}}, "PBE0-D3(BJ) against ωB97M-V": {"on_each_member's_sign": {"agree": 2, "disagree": 0}, "on_each_pair's_order": {"agree": 1, "disagree": 0}, "mean_difference": -0.25, "mean_absolute_difference_as_percent_of_the_mean_size": 12.5, "mean_absolute_difference_in_changes_between_members_as_percent_of_their_mean_size": 12.5}, "r²SCAN-D4 against ωB97M-V": {"on_each_member's_sign": {"agree": 2, "disagree": 0}, "on_each_pair's_order": {"agree": 1, "disagree": 0}, "mean_difference": -1.15, "mean_absolute_difference_as_percent_of_the_mean_size": 41.1, "mean_absolute_difference_in_changes_between_members_as_percent_of_their_mean_size": 12.5}, "CCSD(T) against ωB97M-V": {"on_each_member's_sign": {"agree": 2, "disagree": 0}, "on_each_pair's_order": {"agree": 1, "disagree": 0}, "mean_difference": -0.15, "mean_absolute_difference_as_percent_of_the_mean_size": 62.5, "mean_absolute_difference_in_changes_between_members_as_percent_of_their_mean_size": 62.5}}}, {"quantity": "log₁₀ K of exchange, with no outer waters", "methods_and_checks": ["Single points in def2-TZVPD and SMD water, with any CCSD(T) in a local approximation (DLPNO) and near its basis limit, on B3LYP-D4's structures and vibrations of the lowest forms that a learned potential proposed, at 25 °C. Each species' form was chosen by ωB97M-V, allowing for outer waters, and so needn't be its lowest without them, or in another method. We found too few measured constants of this sort to check it. As a rough guide, this is the check of our binding constants. Against 553 binding constants that were measured, or follow from measured constants, ωB97M-V's values with no outer waters were 9.3 powers of ten off on average (185% of their mean size), with a mean error of +9.3.", "The local approximation can err more for a metal's oxo ions than for other species. On seven such reactions it was within 0.04 eV of canonical CCSD(T) for four, and off by 1.0, 2.2 and 2.3 powers of ten for the rest, the last being for HMnO₄'s pKa with no outer waters, which it puts at −2.0 against the canonical −4.3 (about 50% off)."], "members": [{"member": "n = 1", "note": "[TaO(OH)₄(H₂O)]⁻ + Cl⁻ + H⁺ ⇌ [TaOCl(OH)₃(H₂O)]⁻ + H₂O.", "ωB97M-V": 8.8, "PBE0-D3(BJ)": 12.1, "r²SCAN-D4": 10.8, "LC-ωPBE-D3(BJ)": 11.9, "CCSD(T)": 12.0}, {"member": "n = 2", "note": "[TaOCl(OH)₃(H₂O)]⁻ + Cl⁻ + H⁺ ⇌ [TaCl₂(OH)₄]⁻ + H₂O.", "ωB97M-V": 6.4, "PBE0-D3(BJ)": 9.9, "r²SCAN-D4": 8.8, "LC-ωPBE-D3(BJ)": 10.3, "CCSD(T)": 6.2}], "agreement": {"margin": 0.5, "all methods": {"on_each_member's_sign": {"agree": 2, "disagree": 0}, "on_each_pair's_order": {"agree": 1, "disagree": 0}}, "PBE0-D3(BJ) against ωB97M-V": {"on_each_member's_sign": {"agree": 2, "disagree": 0}, "on_each_pair's_order": {"agree": 1, "disagree": 0}, "mean_difference": 3.4, "mean_absolute_difference_as_percent_of_the_mean_size": 44.7, "mean_absolute_difference_in_changes_between_members_as_percent_of_their_mean_size": 8.3}, "r²SCAN-D4 against ωB97M-V": {"on_each_member's_sign": {"agree": 2, "disagree": 0}, "on_each_pair's_order": {"agree": 1, "disagree": 0}, "mean_difference": 2.2, "mean_absolute_difference_as_percent_of_the_mean_size": 28.9, "mean_absolute_difference_in_changes_between_members_as_percent_of_their_mean_size": 16.7}, "LC-ωPBE-D3(BJ) against ωB97M-V": {"on_each_member's_sign": {"agree": 2, "disagree": 0}, "on_each_pair's_order": {"agree": 1, "disagree": 0}, "mean_difference": 3.5, "mean_absolute_difference_as_percent_of_the_mean_size": 46.1, "mean_absolute_difference_in_changes_between_members_as_percent_of_their_mean_size": 33.3}, "CCSD(T) against ωB97M-V": {"on_each_member's_sign": {"agree": 2, "disagree": 0}, "on_each_pair's_order": {"agree": 1, "disagree": 0}, "mean_difference": 1.5, "mean_absolute_difference_as_percent_of_the_mean_size": 22.4, "mean_absolute_difference_in_changes_between_members_as_percent_of_their_mean_size": 141.7}}}, {"quantity": "the product's shortest bond from the centre to that ligand, in Å", "methods_and_checks": ["B3LYP-D4 in C-PCM water, with no outer waters. Each species' form was chosen by ωB97M-V, allowing for outer waters, and so needn't be its lowest without them, or in another method."], "members": [{"member": "n = 1", "note": "In [TaOCl(OH)₃(H₂O)]⁻.", "B3LYP-D4": 2.754}, {"member": "n = 2", "note": "In [TaCl₂(OH)₄]⁻.", "B3LYP-D4": 2.542}]}]}